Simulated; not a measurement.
{"formula": "La4Bi2O", "space_group": "I4/mmm", "property": "electric field gradients and quadrupole couplings", "method": {"name": "r²SCAN+rVV10", "program": "dft", "known_error": "In our tests on 74 crystals, 83 quadrupole couplings of various elements lay typically 10% from the measured ones, and within 25% four times in five, though small ones can be far off."}, "notes": ["The gradients are for atoms at rest. Vzz is the tensor's principal value of largest size. A coupling is the size of eQVzz/h, for the isotope's tabulated quadrupole moment Q (Stone, IAEA, INDC(NDS)-0833, 2021, and for Bi arXiv:2503.19488). A site's number counts its element's sites in the structure's order. The gradients are calculated with harder PAW data than usual, which can change the gradients at elements other than Bi by about a tenth.", "Spin–orbit coupling is left out, which can move the gradients at and beside Bi. In our tests it moved some heavy elements' by next to nothing, and Bi's in Bi₂Se₃ by over half."], "caution": "Some of these results are doubtful; see the notes after them.", "values": {"sites": {"La1": {"Vzz_1e21_V_per_m2": -21.2, "asymmetry": 0.54, "isotope": "139La", "quadrupole_coupling_size_MHz": 106, "highest_NQR_line_MHz": 21.9}, "La2": {"Vzz_1e21_V_per_m2": 2.28, "asymmetry": 0.0, "isotope": "139La", "quadrupole_coupling_size_MHz": 11.4, "highest_NQR_line_MHz": 2.43}, "Bi": {"Vzz_1e21_V_per_m2": -5.51, "asymmetry": 0.0, "Vzz_axis": "along c (towards a neighbouring La)", "isotope": "209Bi", "quadrupole_coupling_size_MHz": 56.2, "highest_NQR_line_MHz": 9.37}, "O": {"Vzz_1e21_V_per_m2": 6.16, "asymmetry": 0.0, "isotope": "17O", "quadrupole_coupling_size_MHz": 3.82, "highest_NQR_line_MHz": 1.14}}}, "structure": {"cell": {"a": 4.799, "c": 18.054}, "sites": [["La", "4c", 0, 0.5, 0], ["La", "4e", 0, 0, 0.1762], ["Bi", "4e", 0, 0, 0.3607], ["O", "2a", 0, 0, 0]], "relaxed_in": "r²SCAN+rVV10", "starting_structure": "a calculated one from the Alexandria database"}, "ground_state": {"method": "r²SCAN+rVV10", "program": "dft", "energy_above_hull_meV_per_atom": 81, "magnetic_order": "none"}, "notes_on_the_results": {"notes": ["By Löwdin's projections, Bi's p orbital along the axis of Vzz holds 1.25 electrons, and the two across it 1.25 each on average. These counts move charge from anions to cations, so they compare only between sites with like neighbours, and to about 0.03 electron. In our tests an imbalance of under 0.2 electron followed the gradient poorly.", "At La1, La2 and O, a coarser mesh of k-points may change the gradient by up to a quarter, or by 0.04 × 10²¹ V/m² where it is small."]}, "run_times": {"this_property": ["r²SCAN+rVV10 single point with electric field gradients, 2 runs (7 atoms, 800 eV cutoff): 26 s (1,125 k-points) and 39 s (1,944 k-points) on 16 vCPUs (AMD EPYC).", "r²SCAN+rVV10 single point (7 atoms, 512 k-points): 30 s on 4 vCPUs (AMD EPYC).", "Together these used 19 vCPU-minutes."]}}